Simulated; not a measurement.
{"material": "amorphous Sn₄₇In₄₀Ga₁₃ oxide", "nominal_atomic_percent": {"Ga": 4.75, "In": 14.63, "O": 63.44, "Sn": 17.18}, "how_its_cells_were_made": "The learned potential PET-MAD-S 1.6 cooled 6 melts of about 101 atoms (starting temperature 3300 to 3800 K) at 73 to 250 K/ps, with its pressure corrected to DFT's, to 45% of their starting temperature, and then to 300 K in a few ps. VASP, in r²SCAN+rVV10 without spin, then relaxed each glass's atoms and volume at 0 K. Springs kept the hot anions from pairing. So fast a quench leaves more disorder than a real glass has, and the composition may really crystallise or unmix.", "cell": "Number 2 of 6. One cell's values scatter about the glass's.", "atoms_in_the_cell": {"Ga": 5, "In": 15, "O": 66, "Sn": 18}, "structure": {"method": "A learned potential's quench, last relaxed in r²SCAN+rVV10 by our DFT code.", "cubic_cell_side_angstrom": 11.031, "positions_angstrom": {"Ga": [[9.92, 3.58, 9.95], [1.29, 2.08, 4.65], [7.38, 7.58, 6.49], [9.72, 8.41, 4.23], [6.35, 0.71, 9.05]], "In": [[4.4, 3.68, 9.94], [7.36, 5.36, 9.83], [4.07, 0.07, 3.37], [1.97, 4.54, 6.67], [10.33, 6.46, 7.21], [6.45, 1.49, 1.3], [3.8, 0.42, 10.59], [4.89, 7.46, 4.29], [7.29, 10.68, 6.5], [3.81, 1.5, 6.85], [1.52, 2.11, 8.73], [9.61, 2.58, 1.97], [5.46, 4.74, 6.8], [1.56, 6.71, 4.09], [9.19, 5.33, 4.38]], "O": [[8.42, 8.49, 2.87], [6.94, 7.46, 10.13], [1.72, 2.47, 6.39], [10.6, 6.55, 3.31], [2.19, 10.17, 3.04], [3.39, 0.07, 5.36], [5.68, 1.91, 10.28], [7.73, 9.02, 7.7], [0.55, 0.37, 5.15], [9.32, 7.8, 0.34], [5.65, 4.91, 8.83], [8.8, 10.05, 4.9], [6.16, 0.47, 4.5], [0.69, 1.55, 1.55], [2.96, 0.58, 8.62], [3.2, 5.34, 10.52], [5.48, 10.29, 9.91], [6.2, 6.38, 5.73], [10.92, 4.19, 1.78], [4.71, 3.12, 5.44], [10.67, 10.21, 0.09], [2.21, 4.66, 4.53], [7.35, 10.61, 1.7], [0.79, 3.75, 10.33], [2.18, 10.09, 10.89], [6.99, 3.29, 6.52], [3.09, 4.31, 1.88], [8.36, 10.06, 10.25], [1.82, 9.32, 7.2], [9.36, 5.24, 10.65], [4.31, 7.88, 0.39], [8.35, 5.76, 2.33], [0.85, 6.62, 0.62], [8.26, 1.51, 3.22], [1.17, 6.58, 6.23], [9.82, 4.51, 6.21], [2.9, 2.34, 10.82], [8.39, 6.56, 8.09], [7.61, 4.08, 4.05], [10.64, 2.49, 3.98], [0.27, 0.11, 8.69], [10.28, 10.48, 2.62], [7.68, 3.18, 1.15], [5.17, 9.18, 3.1], [5.7, 0.72, 7.33], [2.73, 2.07, 3.48], [3.63, 5.76, 6.84], [10.56, 8.21, 8.71], [6.54, 8.9, 5.36], [5.6, 2.84, 2.93], [5.13, 5.5, 3.2], [5.68, 5.08, 0.58], [8.09, 0.91, 8.4], [4.59, 0.61, 1.49], [3.14, 8.17, 5.23], [2.17, 7.61, 9.14], [0.46, 8.59, 4.54], [0.6, 5.17, 8.29], [9.6, 1.98, 10.94], [8.58, 1.45, 5.85], [8.31, 3.7, 8.96], [10.45, 2.45, 8.41], [4.71, 8.17, 7.9], [3.31, 3.29, 8.15], [3.14, 7.07, 2.81], [9.04, 7.2, 5.52]], "Sn": [[9.64, 0.52, 9.63], [8.85, 2.98, 7.2], [8.65, 8.22, 9.35], [10.07, 6.1, 1.31], [3.95, 6.14, 1.25], [1.17, 9.43, 9.16], [3.83, 3.77, 3.7], [1.62, 3.22, 1.09], [1.39, 5.86, 9.95], [1.03, 10.62, 1.51], [6.81, 2.38, 4.69], [2.93, 7.58, 7.18], [6.74, 4.58, 2.26], [9.0, 9.59, 1.18], [1.83, 9.85, 5.2], [6.99, 9.79, 3.57], [9.77, 0.68, 4.33], [5.19, 8.33, 9.77]]}}, "density": {"method": "The volume that VASP's r²SCAN+rVV10 gave after the learned potential's quench.", "known_error": "It was 4% from the measured density (root mean square) in 45 oxide glasses and dense films.", "g_per_cm3": 6.51}, "thermal_conductivity": {"method": "Calculated by the harmonic theory of Allen and Feldman, in r²SCAN+rVV10 without spin, by our plane-wave PAW DFT code. That relaxed the cell's atoms again at its volume, to 0.003 eV/Å, and found its force constants by perturbation theory, at 500 eV and Γ. They were interpolated to 4×4×4 wavevectors, with the long-ranged forces of the Born charges. A mode's diffusivity sums its couplings to the others by the heat flux, and we gave that sum's delta function a Gaussian's standard deviation of 0.98 meV, which is four spacings of the lower half of the modes. The modes have Bose–Einstein statistics, and the structure is frozen at every temperature. Anharmonicity, the long free paths of sound waves, any electrons' heat and a film's interfaces are left out.", "known_error": "It usually reads low, and it failed its check on films. For about 55 bulk oxide glasses at room temperature, it gave a median 0.8 of the measured value, and 0.65 to 1.1 for eight in ten. About a quarter of those were measured as diffusivities, which we multiplied by our own heat capacities. For 19 oxide and nitride films the median was 0.8 too, but that range was 0.5 to 1.6, and it predicted the changes between one laboratory's films no better than assuming none. In–Zn and In–Ga–Zn oxides read 0.45 to 0.75, and no oxide of Hf or Zr could be checked. Other temperatures are nearly unchecked, and the cold values can be much lower still, as Si₃N₄'s was at 100 K.", "at_300_k_w_per_m_k": 0.807, "along_x_y_and_z_at_300_k_w_per_m_k": [0.809, 0.784, 0.827], "by_temperature_w_per_m_k": {"100 K": 0.454, "150 K": 0.595, "200 K": 0.692, "250 K": 0.76, "300 K": 0.807, "400 K": 0.864, "500 K": 0.896, "600 K": 0.915}}, "dielectric_response": {"method": "Perturbation theory in r²SCAN+rVV10 by our DFT code, on a shifted 2×2×2 mesh, with the ions' part from the harmonic modes at Γ. One soft mode can dominate that part in a cell.", "known_error": "These weren't themselves checked against measurements. In 356 oxide cells both constants were a median 2% above those of a method in VASP, whose static constant erred by about 25% against measured oxides. That one was 1.6 to 1.8 times too high for five of nine films with much La or Zr, and only 0.4 to 0.6 of the four highest measured constants, those of Nb₂O₅, SrTa₂O₆, LaLuO₃ and a bismuth borate.", "electronic_dielectric_constant": 4.28, "static_dielectric_constant": 16.1, "mean_born_charges_e": {"Ga": 3.01, "In": 3.36, "O": -2.08, "Sn": 4.01}}, "notes_on_the_results": {"remarks": ["1 of the 6 melts showed Bragg peaks at first, and ended amorphous only when cooled again, faster."]}, "run_times": ["r²SCAN+rVV10 relaxation, perturbation theory with a field and Allen–Feldman sums in our DFT code (104 atoms): 780 s on 16 vCPUs (AMD EPYC)."]}